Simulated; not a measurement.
{"formula": "K2S5", "space_group": "P2_12_12_1", "property": "large polarons", "method": {"name": "r²SCAN+rVV10, by Fröhlich's model and Feynman's solution of it, from the band masses, the Born charges and the vibrations at Γ, with the response to a field in r²SCAN", "program": "dft", "known_error": "In our tests on six simple semiconductors and halides, the electrons' coupling lay within 20% of the value that follows from measurements in five (listed by Devreese, arXiv:cond-mat/0004497) and was half of it in CuCl (whose measured phonon we took from memory), and holes, edges of d or f bands and compounds of Pb, Bi or Po weren't tested."}, "notes": ["Masses are in electron masses, at the polar phonons' energy from each band edge, and α is the Fröhlich coupling. The model leaves out short-range forces, which can trap a carrier whatever its α.", "Here k is in the reciprocal vectors of the cell that is given.", "The remaining notes are on the crystal's structure and ground state.", "The gap in r²SCAN+rVV10 is typically 20 to 30% too narrow, by our tests."], "caution": "The crystal's structure or ground state is in some doubt; see the notes after the results.", "values": {"electron_frohlich_coupling": 2.69, "electron_polaron_binding_meV": 49, "electron_polaron_mass_m_e": 2.0, "hole_frohlich_coupling": null, "hole_polaron_binding_meV": null, "hole_polaron_mass_m_e": null, "mean_longitudinal_polar_phonon_meV": 18}, "structure": {"cell": {"a": 6.388, "b": 6.597, "c": 16.879}, "sites": [["K", "4a", 0.0832, 0.2466, 0.1611], ["K", "4a", 0.1148, 0.4155, 0.512], ["S", "4a", 0.0548, 0.7497, 0.159], ["S", "4a", 0.055, 0.6137, 0.801], ["S", "4a", 0.0744, 0.363, 0.8754], ["S", "4a", 0.087, 0.9175, 0.5216], ["S", "4a", 0.2462, 0.838, 0.8488]], "relaxed_in": "r²SCAN+rVV10", "starting_structure": "a calculated one from the Materials Project"}, "ground_state": {"method": "r²SCAN+rVV10", "program": "dft", "energy_above_hull_meV_per_atom": 0, "magnetic_order": "none"}, "notes_on_the_results": {"notes": ["ε∞ is 4.21 and ε₀ is 6.89, and 1/ε∞ − 1/ε₀, as a mean over directions, is 0.0926. The longitudinal polar modes that screen most lie between 9 and 32 meV. One mean stands for them only roughly.", "Electrons, at a point near k = (0, 0.23, 0): the conductivity mass is 1.1, and α uses ⟨√m⟩² = 1.0. Summed over the polar modes, α is 2.69, and with a mean phonon of 18 meV the length √(ħ/2mω) is 14.5 Å. The polaron is bound by 49.2 meV, and its mass is 2.0.", "Holes, at the zone-boundary point k = (0, 0.5, 0.5): by our interpolation, one of their bands is flat, or curves the other way, in some direction, so no mass is given, and the model isn't applied.", "Each band within 0.12 eV of an edge is calculated out to 0.4 Å⁻¹ from it, and interpolated smoothly between the calculated directions. The conductivity mass is from the carriers' mean squared speed in those bands, by Boltzmann's weights. Their kT is set to two fifths of the phonons' energy, so that a parabolic band's current would be carried at that energy.", "For the coupling and the range of masses, a band is taken as a parabola in each direction, which understates α and the polaron's mass where it flattens further out. Where it doesn't reach the phonons' energy, the parabola is fitted where it comes nearest to that, and is rough. In the coupling, a split-off band counts by its Boltzmann factor at 300 K, or is left out if it's over 0.04 eV away and flat in some direction. A polaron's mass is the conductivity mass times the factor that Feynman's whole solution gives for the ellipsoid that best fits its band.", "The remaining notes are on the crystal's structure and ground state.", "Only estimates put some other structures of this formula higher, so one may still be lower. They rest partly on a stored DFT result in the DFT code's r²SCAN, shifted by a fit to the scale of the DFT code's r²SCAN+rVV10, and partly on a structure that a learned potential relaxed, and DFT didn't."]}, "run_times": {"this_property": ["r²SCAN+rVV10 finite-difference Γ-point phonons with their ground state (28 atoms, 24 k-points): 5.5 min on 16 vCPUs (AMD EPYC).", "r²SCAN DFPT permittivity and Born charges with their ground state (28 atoms, 24 k-points, further k-points of its own for the field's response): 4 s on one H100 GPU.", "r²SCAN+rVV10 single point with band energies, 2 runs (28 atoms, 18 k-points): 44 s (bands at 56 k-points) and 97 s (bands at 98 k-points) on 16 vCPUs (Intel Xeon).", "r²SCAN+rVV10 single point with band energies (28 atoms, 18 k-points, bands at 169 k-points): 81 s on 16 vCPUs (Intel Xeon).", "Together these used 2.4 vCPU-hours and 4 s of an H100."]}}